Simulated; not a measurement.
{"formula": "MnSbS2Br", "space_group": "C2/m", "property": "magnetocrystalline anisotropy and orbital moments", "method": {"name": "r²SCAN with spin–orbit coupling, in the projected form, by second variation, without the spins' canting", "program": "dft", "known_error": "On insulators with first-row d³ or high-spin d⁵ ions in our tests, it missed the measured anisotropy by up to 0.35 meV per magnetic atom. On eight of those in the DFT code, second variation missed by up to 0.13 meV, which was half of that crystal's measured value, and gave the wrong sign for one with a tiny anisotropy. r²SCAN has no unique form for spins that can tilt. On 60 random magnets with small cells, in the DFT code but with older PAW data and coarser k-meshes, the spin–orbit part in its multicollinear form, which we trust less, differed from the projected form's by a median of 21%, and had the other sign for 6."}, "notes": ["These values belong to the calculated collinear order, which may well not be the real one, and another order would have others.", "The anisotropy is for 0 K, and includes the dipolar energy. We haven't tested the orbital moments against measurements.", "The remaining notes are on the crystal's structure and ground state.", "Without a U, the gap in r²SCAN+rVV10 of a compound with moments on an open d shell can be several times too narrow.", "r²SCAN+rVV10 can choose the wrong magnetic order, or give one to a crystal that really has none."], "caution": "Some of these results are doubtful; see the notes after them.", "structure": {"cell": {"a": 12.559, "b": 3.84, "c": 9.47, "beta": 91.63}, "sites": [["Mn", "2a", 0, 0, 0], ["Mn", "2c", 0, 0, 0.5], ["Sb", "4i", 0.2908, 0, 0.1921], ["S", "4i", 0.0728, 0, 0.7571], ["S", "4i", 0.361, 0, 0.9489], ["Br", "4i", 0.3655, 0, 0.5672]], "relaxed_in": "r²SCAN+rVV10", "starting_structure": "a measured one from the Crystallography Open Database"}, "values": {"anisotropy_constant_MJ_per_m3": 0.19, "anisotropy_energy_meV_per_magnetic_atom": 0.13, "easy_axis": "[0.07 −0.06 1]", "hard_axis": "[0 1 0.01]", "direction_is_clear_of_the_known_error": false, "orbital_moments_μB": {"spins along [0.07 −0.06 1]": {"Mn1": 0.006, "Mn2": 0.015}, "spins along [1 −0.04 −0.08]": {"Mn1": 0.006, "Mn2": 0.011}}}, "ground_state": {"method": "r²SCAN+rVV10", "program": "dft", "energy_above_hull_meV_per_atom": 0, "magnetic_order": "antiferromagnetic"}, "notes_on_the_results": {"notes": ["In the calculated order, spins are opposed in all of the Mn1–Mn1 pairs at 3.84 Å and in all of the Mn2–Mn2 pairs at 3.84 Å. An element's sites are numbered as they come in the structure. The real crystal's pattern can be another.", "Spin–orbit coupling is added to the collinear state by second variation. In r²SCAN the spin moments within atomic spheres are Mn1 ±4.28, Mn2 ±4.39 μB. Without spin–orbit coupling, and on a rough k-mesh, the gap is about 1.6 eV.", "The easiest direction comes out as [0.07 −0.06 1]. Spins along [1 −0.04 −0.08] cost 0.133 meV per magnetic atom more, and along [0 1 0.01], the hardest, 0.203. The barrier between the first two is K = 0.187 MJ/m³. In our tests on insulators semilocal functionals have missed by as much as this K, so which direction is easiest is in some doubt. The order has less symmetry than the crystal, and this is for the domain whose spins are reversed by the shortest step along [110] and kept by that along [1 −1 0].", "In meV per magnetic atom, the energy along [1 −0.04 −0.08] less that along [0.07 −0.06 1] is made of +0.147 from spin–orbit coupling in second variation and −0.014 from the dipolar fields between the atoms (without a sample's shape). Half the change in each element's spin–orbit energy is Mn +0.088, Sb +0.038, S +0.001, Br +0.020. That splits what two elements cause together equally between them, and would add up to the first part if second order were exact.", "Orbital moments are means over a site's atoms, projected on orthogonalised (Löwdin) atomic orbitals, in second variation, and positive where parallel to the atom's spin.", "The dipolar part is summed over the spin density of the run without spin–orbit coupling. It leaves out each atom's field on itself, taking an atom to be all the points that lie nearest to it.", "In its projected form, r²SCAN sees the spin density only along the direction that is being tested, so a tilt of the spins away from that direction has no exchange field. Symmetry lets the spins cant when they lie along some of these directions. The projected form leaves out the energy of that canting, which can exceed the whole anisotropy, and reverse its sign. Second variation in the multicollinear form, which includes canting but can also give an ion a false anisotropy, above all one of spin ½, would make the whole energy along [1 −0.04 −0.08] less that along [0.07 −0.06 1] +0.148 meV per magnetic atom, in place of +0.133.", "The finest k-mesh has 192 points, with a smearing of 0.05 eV. The directions are compared by their free energies at that smearing. The PAW data and the cutoff, of 528 eV, are the defaults of the DFT code."]}, "run_times": {"this_property": ["r²SCAN single point (20 atoms, 24 k-points, spin-polarised): 22 s on 4 vCPUs (Intel Xeon).", "NumPy and SciPy, dipolar sum over the spin density: 14 s on 4 vCPUs (Intel Xeon).", "r²SCAN single point with force-theorem magnetic anisotropy, continued from the converged state, 3 runs (20 atoms, 24 k-points, spin-polarised): from 95 s to 8.5 min (192-point k-mesh for the non-self-consistent bands) on 4 vCPUs (Intel Xeon), summing to 16 min.", "Together these used 68 vCPU-minutes."]}}